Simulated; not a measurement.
{"formula": "BiCuOTe", "space_group": "P4/nmm", "property": "band gap under pressure", "method": {"name": "r²SCAN, from cells of slightly less and more volume with the shape and atoms relaxed, at 0 K", "program": "dft", "known_error": "In our tests of r²SCAN on nine mostly stiff crystals without moments, the gap's dE/d ln V was on average 1.0 eV from the measured one and its dE/dP 7 meV per GPa, though a soft crystal's error per GPa can be many times that."}, "notes": ["The remaining notes are on the crystal's structure and ground state.", "r²SCAN puts Cu's and Ag's filled d levels too high, so such a compound's gap is typically 0.6 to 1.1 eV too narrow, and can close."], "caution": "Some of these results are doubtful; see the notes after them.", "structure": {"origin_choice": 2, "cell": {"a": 4.026, "c": 9.644}, "sites": [["Bi", "2c", 0.25, 0.25, 0.3741], ["Cu", "2a", 0.75, 0.25, 0], ["O", "2b", 0.75, 0.25, 0.5], ["Te", "2c", 0.25, 0.25, 0.8219]], "relaxed_in": "r²SCAN", "starting_structure": "a calculated one from the Materials Project"}, "values": {"gap_slope_with_pressure_meV_per_GPa": null, "gap_slope_with_log_volume_eV": null, "least_direct_gap_slope_with_log_volume_eV": null, "hydrostatic_bulk_modulus_GPa": 75.0}, "ground_state": {"method": "r²SCAN", "program": "dft", "energy_above_hull_meV_per_atom": 24, "band_gap_eV": 0.06, "band_gap_with_spin_orbit_eV": 0.0, "magnetic_order": "none"}, "notes_on_the_results": {"notes": ["With 1% less and more volume (steps of 0.01 in ln V), and the shape and atoms relaxed, the pressure changes by +0.77 and −0.73 GPa, which is a bulk modulus of 75.0 GPa. Each 1% of volume changes a by 0.27% and c by 0.47%.", "The r²SCAN gap falls under 0.05 eV, which counts as none, when stretched, so no slope is given. From the squeezed cell to the stretched one, the conduction bands begin 0.084, 0.060 and 0.035 eV above the top of the valence bands.", "Spin–orbit coupling closes the gap in r²SCAN, so these values, which leave it out, may be far off."]}, "run_times": {"this_property": ["r²SCAN relaxation in a fixed cell, 5 runs (8 atoms, 576 k-points): from 8 s (1 step) to 14 s (3 steps) on 16 vCPUs (AMD EPYC), summing to 56 s.", "r²SCAN single point with band energies, 3 runs (8 atoms, 294 k-points, bands at 149 k-points): 20 to 21 s each on 4 vCPUs (AMD EPYC), summing to 61 s.", "Together these used 19 vCPU-minutes."]}}